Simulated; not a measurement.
{"material": "amorphous SiO₂/largely crystalline HfO₂ with an oxide layer of 75% Ho and 25% Nb", "family": "dipole layers between amorphous silica and largely crystalline hafnia", "design": {"dopant": "Nb", "codopant": "Ho", "share": 75}, "added_cations_1e14_per_cm2": {"Ho": 5.44, "Nb": 1.81}, "method": "Learned potentials made this structure. NEP89 quenched the two films, and PET-MAD relaxed them, and then, with every mass set to 25 u, melted the middle of the stack at 5000 K, held it at 3200 K for 4.5 ps, cooled it to 1400 K in 9 ps and then to 100 K, and relaxed it. r²SCAN in our DFT code at 500 eV (PAW, Γ point, dipole correction) then relaxed it for up to 12 steps, towards 0.12 eV/Å. Atoms tagged 0 stayed where the potentials put them, and those tagged 2 moved as one body. The undoped stacks' and crystalline oxides' values were calculated beforehand in our DFT code, with the same PAW files. A threshold shift is the vacuum step of a blank, which is the same stack with a layer of HfO₂, less this stack's. The learned potential is poor for open 4f shells, so it melted Y in place of Ho, and only the DFT relaxation tells the two apart. There Ho is trivalent, with its 4f electrons held in the core, so their levels are left out of the gap.", "check_against_measurements": "This method missed its check: for six elements, differences between mean shifts were 0.32 V off, where 0.25 was allowed and predicting no change gives 0.44. That supports a large change's direction, and not its size. The other quantities are unchecked. No measured shift was compared for Ho. No measured shift was compared for Nb.", "limits": "There is no silicon channel, gate metal or fixed charge, and the layer was put at the interface by hand. The potentials have no explicit long-range electrostatics. PET-MAD's energies favour large dipoles more than r²SCAN's do, so it probably exaggerates differences between layers. The slab's free faces can set its gap. The melt's height is fixed by an assumed volume for each oxide, which the added thickness mostly repeats.", "note": "This is one small glass. Its step scatters from glass to glass by 0.6 to 1.2 V, depending on the layer, so only the mean of many is a prediction. A state's shares are as our DFT code divides it among the atoms, and another division would give other shares.", "caution": "Some of these results are doubtful; see the notes after them.", "zero_of_the_shifts": "The blank only adds HfO₂ to HfO₂, which should shift nothing, yet its vacuum step lies 0.26 ± 0.05 V from that of the stack with no layer, for an unknown cause. So the zero of these shifts is unsure by about that much, and those from the blank were mostly more negative than the measured ones.", "threshold_shift_of_all_cells_V": {"mean": -0.393, "standard_error": 0.077, "cells": 127, "mean_from_the_stack_with_no_layer": -0.137}, "r2SCAN": {"vacuum_step_hafnia_less_silica_eV": -0.621, "slab_gap_eV": 3.216, "highest_filled_state_shares": {"Si": 0.0, "O": 0.95, "Hf": 0.04, "Nb": 0.0, "Ho": 0.0}, "lowest_empty_state_shares": {"Si": 0.01, "O": 0.33, "Hf": 0.01, "Nb": 0.62, "Ho": 0.02}, "threshold_shift_V": -1.245, "largest_force_left_eV_per_angstrom": 0.074, "dopants": {"Ho": {"effective_coordination_number": 5.83, "oxygen_bond_angstrom": 2.294, "share_of_its_oxygens_on_Si": 0.32, "share_of_its_oxygens_on_Hf": 0.68}, "Nb": {"effective_coordination_number": 4.5, "oxygen_bond_angstrom": 1.895, "share_of_its_oxygens_on_Si": 0.33, "share_of_its_oxygens_on_Hf": 0.44}}, "Si_O_Si_bridges": 42, "oxygens_on_one_Si": 12, "O_O_bonds": 0}, "structure_from_the_learned_potentials": {"cell_angstrom": [10.5, 10.5, 29.0], "elements": "Si O O O O Si O Si O O O O O O O O Si O O O O Si Si O Si Si Si Si O O O O O O O O O Si O O O Si Si O O O Si O Si Si Si Si O O Si O O O O O O O Si Si O O Si Si O Si O O O O O O O Hf O O O O O O Hf Hf Hf Hf Hf Hf Hf O O Hf Hf Hf Hf Hf Hf Hf Hf Hf Hf O O O O O Hf O O O Hf O O Hf O O O O O O O O O O O O O Hf O O Hf O O O O O Hf O O O O O O O Nb O Nb O O Ho O O O O Ho Ho O Ho O O O O Ho Ho", "tags": "0000011001100101111111111000100010000001101111100111010010010100111111102211121211121211122221211111122122122111212211122212221222112222111221121111111111111111111111", "positions_angstrom": [[9.438, 1.567, 7.16], [3.667, 6.087, 7.319], [10.252, 8.343, 5.539], [7.912, 2.169, 7.313], [0.241, 3.894, 8.441], [3.862, 4.617, 16.84], [4.245, 0.927, 13.965], [0.986, 3.529, 7.068], [6.335, 0.138, 7.074], [6.824, 5.176, 11.011], [7.821, 0.094, 10.383], [3.45, 8.221, 8.843], [4.907, 9.695, 5.182], [1.288, 2.356, 10.433], [9.073, 8.654, 8.039], [2.713, 4.209, 11.663], [1.879, 5.617, 11.54], [7.507, 2.614, 11.181], [1.119, 5.676, 10.114], [4.109, 7.552, 13.904], [3.926, 0.826, 18.168], [6.242, 6.556, 10.464], [7.931, 4.135, 11.636], [5.187, 6.308, 9.273], [10.249, 5.007, 9.532], [6.342, 1.71, 7.43], [2.511, 9.424, 8.252], [1.383, 8.343, 5.743], [0.681, 5.51, 12.615], [2.467, 2.821, 7.19], [5.47, 8.047, 7.123], [5.261, 2.635, 6.613], [9.377, 7.216, 13.69], [9.355, 0.16, 6.379], [1.267, 4.969, 6.394], [10.402, 2.577, 6.304], [9.43, 6.233, 8.779], [3.481, 10.419, 5.594], [10.253, 1.352, 8.554], [1.823, 10.376, 9.357], [7.334, 7.505, 9.758], [2.72, 5.62, 6.073], [4.294, 0.507, 12.383], [9.305, 4.414, 10.724], [6.092, 1.728, 9.074], [5.514, 7.395, 11.656], [2.11, 2.708, 11.814], [7.583, 8.795, 5.794], [6.082, 9.27, 6.259], [6.752, 1.348, 10.524], [4.094, 7.815, 12.294], [8.858, 7.659, 9.27], [2.229, 6.995, 5.309], [10.365, 0.345, 11.006], [9.071, 9.065, 6.45], [2.196, 9.582, 5.024], [2.251, 1.412, 16.348], [1.453, 8.596, 7.349], [3.56, 4.339, 5.406], [9.519, 8.449, 10.533], [3.37, 10.364, 7.235], [2.872, 6.908, 11.69], [4.518, 7.212, 8.132], [3.714, 2.834, 6.093], [3.844, 9.437, 12.144], [8.942, 9.817, 12.783], [9.024, 9.854, 11.18], [0.055, 6.182, 13.95], [3.188, 1.495, 11.749], [0.726, 1.004, 9.768], [5.658, 0.798, 11.593], [3.457, 1.497, 5.163], [0.379, 9.818, 21.949], [3.883, 2.045, 22.158], [3.957, 8.392, 18.454], [8.825, 2.972, 16.492], [7.501, 0.863, 18.054], [7.382, 0.572, 23.538], [5.617, 5.884, 19.585], [7.377, 9.818, 21.951], [3.954, 3.448, 18.134], [7.8, 5.916, 18.011], [2.188, 3.371, 20.195], [5.629, 6.979, 23.969], [7.373, 4.87, 19.814], [3.881, 0.571, 23.537], [9.111, 2.291, 18.532], [7.373, 9.93, 19.788], [2.121, 7.42, 18.631], [2.13, 8.41, 22.434], [9.13, 3.163, 22.454], [9.128, 4.537, 23.923], [2.131, 1.722, 23.973], [9.143, 7.343, 18.71], [5.63, 8.409, 22.434], [0.307, 10.122, 19.904], [2.166, 2.028, 18.562], [5.701, 2.068, 18.551], [8.004, 8.478, 14.558], [3.917, 4.795, 19.856], [4.001, 9.852, 19.807], [7.379, 5.829, 23.548], [3.879, 5.829, 23.548], [4.08, 9.509, 15.885], [9.129, 6.978, 23.969], [5.628, 9.783, 23.901], [0.533, 3.428, 18.167], [2.128, 4.537, 23.922], [5.631, 3.161, 22.454], [1.657, 9.712, 14.398], [6.803, 10.015, 14.623], [2.663, 4.142, 15.918], [0.379, 5.828, 23.547], [5.678, 8.745, 20.385], [3.878, 4.569, 21.969], [0.381, 0.572, 23.537], [2.132, 0.643, 19.974], [0.334, 0.951, 18.169], [2.098, 8.656, 20.279], [0.379, 4.57, 21.967], [5.63, 4.537, 23.922], [7.38, 4.571, 21.968], [5.703, 0.67, 19.947], [0.38, 2.047, 22.158], [9.133, 9.782, 23.902], [2.129, 6.978, 23.967], [9.09, 0.721, 19.998], [3.88, 7.293, 22.152], [0.379, 7.292, 22.15], [9.13, 8.408, 22.434], [2.203, 5.929, 20.1], [9.135, 5.966, 20.184], [2.132, 3.161, 22.454], [9.131, 1.721, 23.976], [7.38, 7.292, 22.151], [7.382, 2.047, 22.159], [9.258, 3.453, 20.209], [5.472, 3.38, 20.298], [0.438, 4.808, 19.794], [5.633, 1.722, 23.976], [2.131, 9.784, 23.902], [3.482, 5.88, 17.863], [9.127, 8.668, 20.328], [3.875, 9.817, 21.949], [5.611, 1.753, 16.388], [9.07, 9.349, 15.949], [2.649, 8.252, 14.949], [1.204, 2.515, 13.146], [4.046, 0.818, 15.868], [1.412, 6.955, 14.466], [7.131, 7.01, 15.563], [0.314, 0.525, 13.277], [10.074, 5.077, 15.043], [5.368, 4.98, 16.368], [7.952, 4.273, 13.241], [0.267, 8.783, 18.379], [0.535, 10.03, 16.492], [7.786, 4.888, 15.433], [1.991, 8.178, 16.67], [7.84, 0.882, 15.84], [0.376, 6.236, 18.314], [10.126, 1.167, 15.146], [7.295, 3.337, 18.553], [7.454, 8.527, 18.329], [0.594, 3.222, 15.673], [5.846, 7.062, 17.617]]}, "structure_after_r2SCAN": {"cell_angstrom": [10.5, 10.5, 29.0], "elements": "Si O O O O Si O Si O O O O O O O O Si O O O O Si Si O Si Si Si Si O O O O O O O O O Si O O O Si Si O O O Si O Si Si Si Si O O Si O O O O O O O Si Si O O Si Si O Si O O O O O O O Hf O O O O O O Hf Hf Hf Hf Hf Hf Hf O O Hf Hf Hf Hf Hf Hf Hf Hf Hf Hf O O O O O Hf O O O Hf O O Hf O O O O O O O O O O O O O Hf O O Hf O O O O O Hf O O O O O O O Nb O Nb O O Ho O O O O Ho Ho O Ho O O O O Ho Ho", "tags": "0000011001100101111111111000100010000001101111100111010010010100111111102211121211121211122221211111122122122111212211122212221222112222111221121111111111111111111111", "positions_angstrom": [[9.438, 1.567, 7.16], [3.667, 6.087, 7.319], [10.252, 8.343, 5.539], [7.912, 2.169, 7.313], [0.241, 3.894, 8.441], [4.211, 4.537, 16.62], [4.446, 0.967, 13.841], [0.986, 3.529, 7.068], [6.335, 0.138, 7.074], [6.918, 5.153, 10.941], [7.881, 0.098, 10.366], [3.45, 8.221, 8.843], [4.907, 9.695, 5.182], [1.354, 2.372, 10.37], [9.073, 8.654, 8.039], [2.87, 4.143, 11.524], [2.028, 5.556, 11.433], [7.549, 2.603, 11.142], [1.195, 5.666, 10.045], [4.274, 7.333, 13.801], [4.292, 0.752, 17.952], [6.315, 6.518, 10.393], [8.012, 4.114, 11.603], [5.206, 6.288, 9.249], [10.29, 5.025, 9.518], [6.342, 1.71, 7.43], [2.511, 9.424, 8.252], [1.383, 8.343, 5.743], [0.879, 5.431, 12.545], [2.467, 2.821, 7.19], [5.47, 8.047, 7.123], [5.261, 2.635, 6.613], [9.51, 7.143, 13.493], [9.355, 0.16, 6.379], [1.267, 4.969, 6.394], [10.402, 2.577, 6.304], [9.43, 6.233, 8.779], [3.481, 10.419, 5.594], [10.253, 1.352, 8.554], [1.842, 10.383, 9.347], [7.346, 7.51, 9.672], [2.72, 5.62, 6.073], [4.353, 0.44, 12.315], [9.389, 4.399, 10.716], [6.105, 1.735, 9.06], [5.663, 7.387, 11.593], [2.208, 2.676, 11.74], [7.583, 8.795, 5.794], [6.082, 9.27, 6.259], [6.803, 1.341, 10.484], [4.232, 7.715, 12.223], [8.881, 7.665, 9.264], [2.229, 6.995, 5.309], [10.417, 0.365, 10.967], [9.071, 9.065, 6.45], [2.196, 9.582, 5.024], [2.576, 1.367, 16.18], [1.453, 8.596, 7.349], [3.56, 4.339, 5.406], [9.537, 8.448, 10.529], [3.37, 10.364, 7.235], [3.029, 6.84, 11.552], [4.518, 7.212, 8.132], [3.714, 2.834, 6.093], [3.95, 9.343, 12.18], [9.093, 9.845, 12.77], [9.093, 9.876, 11.167], [0.222, 6.166, 13.831], [3.136, 1.324, 11.706], [0.76, 1.025, 9.737], [5.67, 0.758, 11.473], [3.457, 1.497, 5.163], [0.763, 9.74, 21.716], [4.268, 1.967, 21.924], [4.334, 8.327, 18.221], [9.143, 2.93, 16.311], [7.877, 0.785, 17.836], [7.766, 0.494, 23.305], [5.999, 5.806, 19.379], [7.762, 9.74, 21.718], [4.299, 3.372, 17.907], [8.171, 5.817, 17.774], [2.552, 3.3, 19.966], [6.014, 6.901, 23.736], [7.758, 4.802, 19.595], [4.266, 0.493, 23.303], [9.476, 2.216, 18.328], [7.741, 9.846, 19.563], [2.503, 7.344, 18.422], [2.514, 8.332, 22.2], [9.515, 3.085, 22.22], [9.513, 4.459, 23.689], [2.516, 1.644, 23.74], [9.513, 7.271, 18.482], [6.015, 8.331, 22.2], [0.664, 10.054, 19.687], [2.516, 1.958, 18.345], [6.074, 1.999, 18.338], [8.22, 8.433, 14.464], [4.297, 4.715, 19.634], [4.376, 9.779, 19.581], [7.764, 5.751, 23.315], [4.264, 5.751, 23.314], [4.335, 9.45, 15.654], [9.514, 6.9, 23.735], [6.013, 9.705, 23.667], [0.883, 3.365, 17.932], [2.512, 4.459, 23.689], [6.016, 3.083, 22.221], [1.885, 9.726, 14.265], [7.006, 9.95, 14.567], [2.984, 4.102, 15.712], [0.764, 5.75, 23.313], [6.05, 8.662, 20.146], [4.262, 4.491, 21.735], [0.765, 0.494, 23.303], [2.5, 0.564, 19.743], [0.68, 0.888, 17.985], [2.477, 8.581, 20.047], [0.763, 4.492, 21.734], [6.014, 4.459, 23.689], [7.765, 4.493, 21.734], [6.077, 0.591, 19.718], [0.765, 1.969, 21.925], [9.517, 9.704, 23.668], [2.513, 6.9, 23.734], [9.445, 0.654, 19.798], [4.265, 7.215, 21.918], [0.764, 7.214, 21.917], [9.515, 8.33, 22.2], [2.59, 5.852, 19.874], [9.507, 5.903, 19.958], [2.516, 3.083, 22.22], [9.516, 1.643, 23.742], [7.764, 7.214, 21.917], [7.766, 1.969, 21.926], [9.638, 3.391, 19.986], [5.826, 3.294, 20.066], [0.818, 4.738, 19.567], [6.017, 1.644, 23.742], [2.516, 9.706, 23.669], [3.882, 5.823, 17.633], [9.499, 8.593, 20.098], [4.26, 9.739, 21.715], [5.967, 1.69, 16.196], [9.358, 9.311, 15.787], [2.884, 8.228, 14.78], [1.323, 2.541, 13.09], [4.363, 0.759, 15.737], [1.53, 7.033, 14.304], [7.366, 6.972, 15.471], [0.547, 0.495, 13.181], [10.296, 5.069, 14.95], [5.738, 4.846, 16.175], [8.072, 4.234, 13.196], [0.607, 8.72, 18.166], [0.817, 9.988, 16.317], [8.003, 4.818, 15.403], [2.287, 8.129, 16.498], [8.146, 0.854, 15.65], [0.757, 6.168, 18.103], [10.41, 1.123, 15.035], [7.661, 3.261, 18.358], [7.806, 8.424, 18.125], [0.867, 3.212, 15.494], [6.181, 6.996, 17.45]]}, "notes_on_the_results": {"known_limit": "Where our DFT code holds a lanthanide's 4f shell in the core, it uses pslibrary's PAW files with an added f projector. That projector was set by agreement with VASP, so a repeat in VASP isn't wholly independent. "}, "run_times": ["melt and quench of 2 cells with the learned potential PET-MAD, 64 runs (166 atoms): 2,017 to 4,886 s each on 4 vCPUs (AMD EPYC, Intel Xeon).", "r²SCAN relaxation in our DFT code, 128 runs (166 atoms): 128 to 1,450 s each on 16 vCPUs (AMD EPYC, Intel Xeon).", "HSE06 single point in our DFT code, 4 runs (166 atoms): 413 to 630 s each on 16 vCPUs (AMD EPYC)."]}